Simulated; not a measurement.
{"formula": "Ca2AgAuP2", "space_group": "P-6m2", "property": "orbital make-up of the electronic states", "method": {"name": "r²SCAN, with Löwdin's projections of the states", "program": "our DFT code", "known_error": "In our tests on 61 crystals, our DFT code and VASP agreed within 0.05 eV on a centre and 1 point on a share nine times in ten, but another choice of orbitals often changes a share by 10 to 60% of itself, and typically moves a centre by 0.1 eV, or by 0.3 for an early metal's d and 0.7 for a metal's p."}, "notes": ["Our DFT code projects the states on free atoms' orbitals, made orthogonal by Löwdin's method, and our own script averages over energy, so counts and shares are approximate.", "A shell's centre is the mean energy of the middle 80% of its filled states, over all its element's atoms, and its marks are the means around their 10% and 90% points. Its count includes its share of the bonds, so a formally empty shell has one too.", "Energies are from the Fermi level, and states are counted down to −12 eV, or −17 for P 3p. A shell may have gaps between its marks, so its centre is a mean and needn't be a level. Weight in a distant band can pull a mark far out, and the centre too.", "Densities of states are of both spins, and are converged to about 5%, except beside narrow peaks and in dips. Those at the Fermi level are averaged over about 0.1 eV, so beside a steep edge they take in its tail.", "The rest of the states lies in shells that aren't named, such as most elements' outer s, or in no orbital, as between the atoms. Most metals' empty p shells aren't projected on, so their neighbours' counts and shares take in part of that weight.", "The empty d shell of Ca is projected on for the shares, and not for the counts.", "The d shell of Ca is wide enough to take in part of the neighbours' states, so its weight at the Fermi level can be too high.", "These states are calculated without spin–orbit coupling, which would split Au 5d."], "values": {"filled_shells": {"Ag 4d": {"electrons_per_atom": 9.8, "centre_eV": -6.03, "lower_mark_eV": -6.8, "upper_mark_eV": -4.5}, "Au 5d": {"electrons_per_atom": 9.6, "centre_eV": -5.86, "lower_mark_eV": -7.1, "upper_mark_eV": -4.0}, "P 3p": {"electrons_per_atom": 4.6, "centre_eV": -3.64, "lower_mark_eV": -6.9, "upper_mark_eV": -1.7}}, "states_at_the_fermi_level_per_eV_per_atom": 0.012, "mean_states_per_eV_per_atom_in_ranges_from_the_fermi_level": {"−1.5 to 0 eV": 0.089, "−0.3 to 0 eV": 0.016, "0 to 0.3 eV": 0.019, "0 to 1.5 eV": 0.4}, "shares_at_the_fermi_level_percent": {"P 3p": 55, "Au 5d": 10, "Ca 3d": 10, "Ag 4d": 6, "the rest": 18}, "states_at_the_fermi_level_per_eV_per_atom_of_its_element": {"Ca 3d": 0.004, "Ag 4d": 0.004, "Au 5d": 0.008, "P 3p": 0.02}}, "structure": {"cell": {"a": 4.29, "c": 7.837}, "sites": [["Ca", "2g", 0, 0, 0.2501], ["Ag", "1c", "1/3", "2/3", 0], ["Au", "1f", "2/3", "1/3", 0.5], ["P", "1d", "1/3", "2/3", 0.5], ["P", "1e", "2/3", "1/3", 0]], "relaxed_in": "r²SCAN", "starting_structure": "a calculated one from the Open Quantum Materials Database"}, "ground_state": {"method": "r²SCAN", "program": "our DFT code", "energy_above_hull_meV_per_atom": 14, "magnetic_order": "none"}, "notes_on_the_results": {"notes": ["Within 1.5 eV of the Fermi level the density of states, per eV and atom and averaged over about 0.1 eV, is highest (0.70) at +0.70 eV. It stays above half of that from +0.43 to +1.23 eV. Within 1.5 eV of the Fermi level it is lowest (0.008) at +0.05 eV."]}, "run_times": {"this_property": ["Our DFT code, r²SCAN single point with density of states, 2 runs (6 atoms, 500 k-points, 2,916-point k-mesh for the density of states): 45 to 46 s each on 4 vCPUs (AMD EPYC).", "Of these, the runs added for the analysis of the shells (methods run: r²SCAN) used 3.0 vCPU-minutes.", "Of these, the runs added for the analysis of the Fermi level (methods run: r²SCAN) used 3.1 vCPU-minutes.", "A calculation may also rest on runs that weren't added for it."]}}